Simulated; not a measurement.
{"title": "A matched pair for the selective deposition of HfO₂: HfCp₂Me₂, with no inhibitor, on oxidised TiN and on SiO₂", "precursor": "HfCp₂Me₂ [bis(cyclopentadienyl)dimethylhafnium]", "series": ["Selective deposition: HfCp₂Me₂ [bis(cyclopentadienyl)dimethylhafnium], with no inhibitor, on two surfaces. The first is each member in turn, and the second is amorphous SiO₂ with 4.1 OH per nm²", "Selective deposition: each precursor, with no inhibitor, on two surfaces. The first is TiN(111), with a full layer of O in the places of the next N, and H on one O in three, and the second is amorphous SiO₂ with 4.1 OH per nm²"], "method": "Plane-wave PAW DFT, on periodic slabs. Learned potentials quenched any glass and proposed the poses and paths, and r²SCAN+rVV10 refined the lowest, so it gives the structures, bond lengths and charges. The other functionals' energies are single points on those structures, with hybrids only where the slab has a gap. A lower pose or path may exist, and only a few sorts of first reaction were searched.", "known_errors": "Such calculations failed our test of whether they predict a measured selectivity. A kinetic rule, which we fixed beforehand, turned their energies into a call of growth on one surface, on the other, or with no selectivity. It was right for 22 of 50 published cases (44%), where always saying “no selectivity” is right for 25. Of the 25 selective cases it got 6 and had 3 backwards, and it called 9 of the other 25 selective. Where all the functionals agreed it was right for 19 of 38. On 24 further cases it got 11, as does that same guess. This tests the slabs, the energies and that rule together, and says nothing of any one energy's accuracy. The simpler comparisons of rates that are given here weren't tested themselves, and neither they nor the methods' agreement should be read as a forecast of whether or where a film grows. Each surface is one small, ideal patch, which is taken to stay as it is. A rate is that of the most reactive site that was found, however scarce, so a face with few such sites can seem as reactive as one with many. Steps, grain boundaries, dirt, later reactions, the precursor's decomposition in the gas and the growth of nuclei are left out, so a ratio of first steps' rates isn't a film's selectivity. This method's transition states missed our check against measurements: r²SCAN+rVV10 put 18 of 19, mostly of small molecules on silicon and metals, lower against the gas than experiments do, and was off by 0.38 eV on average (76% of their mean size, or 3.7 decades in a rate at 250 °C), and rev-vdW-DF2 by 0.30 eV (59%). A second check judged r²SCAN+rVV10's mean errors by pass marks that we fixed beforehand. Its measurements are mostly of small molecules, and its desorptions mostly of weakly bound ones, near 200 K. The 55 free-energy barriers to desorption from metals were 22% off, mostly too high, which passes, but is no better than guessing one value for all (rev-vdW-DF2 was 30% off, mostly too low, and misses). Without Au and Ag r²SCAN+rVV10's error is 32%, which would miss. The 31 on bare oxides and graphite were 18% off, which passes (rev-vdW-DF2 was 29% off, and misses). The 20 prefactors of desorption were 1.5 decades off, mostly too high, which only just passes, but is no better than guessing one value for all. The 16 free-energy barriers to a first reaction on metals were 26% off, mostly too low, which misses (rev-vdW-DF2 was 26% off, mostly too low, and misses). The 14 free-energy barriers to a layer's decomposition on metals were 51% off, mostly too high, which misses, and is no better than guessing one value for all (rev-vdW-DF2 was 50% off, and misses). The worst was four times too high, in a perfect layer that left its fragments no free site, and 3 more layers gave no value. The 10 chances that a precursor reacts at a collision were 4.2 decades off, too high in 8, which misses, and is no better than guessing one value for all (rev-vdW-DF2 was 4.0 decades off, too high in 8, and misses). About half of those references are our estimates from the dose that saturates a face, whereas the calculation is for its best site. The 12 chances that H₂ or CH₄ reacts at a collision with a metal were 1.6 decades off, too high in 12, which passes (rev-vdW-DF2 was 1.0 decades off, too high in 10, and passes). The 43 full layers' densities were 27% off, which misses. On metals the outcome was right for 42 of 43 molecules that react on heating, and 18 of 27 that leave whole, which misses. Another 5 of its slowest cases hadn't ended. No rate was checked for a precursor of Mo, Ru or Hf, on a native oxide, or for any precursor on a layer. Our oxidised TiN ends in a closed, ordered layer, in which each O is bonded to three Ti, with no terminal OH or open Ti. In r²SCAN+rVV10 at 250 °C, eight inhibitors reacted 3 to 26 decades more slowly on it than on our amorphous TiO₂, so a real, disordered oxide on TiN may be far more reactive. The SiO₂ slab isn't in its lowest form. The values here count from the slab as it was prepared, unless they say otherwise.", "definitions": "Energies are electronic ones, in eV, with no zero-point term. A binding energy, a top and a reaction energy count from the surface and the molecule apart, and are negative where they lie lower. A reaction's top is its highest saddle, or what stands in for one, and its products may lie higher still. Its barrier is that top above the whole molecule's bound state, as it's given. No barrier was searched between that state and the gas or a path's start, so the desorption barrier is taken as the binding's size. A reaction's values are those of the site where its path was followed, and its product may lie lower at another. A table of the fastest reaction's rates takes each method's own fastest at each temperature. A star marks what is bound to the surface, and ·H a molecule or ligand that has taken up a hydrogen.", "rates": {"about": "Rates are by transition-state theory, from each named method's energies on r²SCAN+rVV10's structures, with a value for each temperature. The spread is the range of the methods' logarithms. rev-vdW-DF2 and optB88-vdW are close kin, so their agreement shows little. Gases are ideal, with their translation, rigid rotation, symmetry number and spin. Calculated vibrations are r²SCAN+rVV10's harmonic ones, of the whole molecule and of the surface's light atoms that it engages. A small imaginary one counts as real, and any under 50 cm⁻¹ is raised to that. Estimated vibrations come from a rule of ours, which turns a gas's rigid motions into soft vibrations and is fitted to calculated ones, so their prefactors are only typical ones. On 919 calculated states, most of them outside that fit, it misses the free energy's thermal part by 12% on average (about 13-fold in a rate at 280 °C), and by far more with bulky ligands, so it's shifted to match a like calculated state where there is one. Every site is taken to cover 0.2 nm², to match the calculated one, to ignore its neighbours and to trap each molecule that strikes it while it's empty. Desorption follows from that by detailed balance. “At once” marks a constant over kT/h, about 10¹³ s⁻¹, where this theory fails and no spread is given. A reaction's rate is how fast an unreacted site is converted for good, if that were its only reaction. A product can fall back until its by-product leaves, or until a further step uses it up, which is assumed to take a second. Only the time that a site spends unreacted is counted, so a rate can exceed that step's. The rate includes the wait for a molecule, so it can't exceed the collisions, and methods that all reach that limit may still differ on the barrier. Tunnelling, other conformers and a weakly bound molecule's free gliding are left out, so the spread isn't the whole error. These are single steps on an ideal face, and not rates of growth.", "celsius": [150, 250, 350], "pressures_Pa": {"precursor": 10}}, "surfaces": {"oxidised TiN": {"is": "TiN(111), with a full layer of O in the places of the next N, and H on one O in three", "note": "The full, ordered layer is an idealised ending.", "work_function_eV": {"r²SCAN+rVV10": 3.53}}, "SiO₂": {"is": "amorphous SiO₂ with 4.1 OH per nm²", "note": "This is one patch of 1.5 nm² of one glass, whose sites differ from each other and from other patches'. It has strained small rings, and hollows about 5 Å deep.", "slab's_band_edges_from_the_vacuum_eV": {"r²SCAN+rVV10": {"highest_filled": -8.15, "lowest_empty": -1.93}, "HSE06-D3(BJ)": {"highest_filled": -9.09, "lowest_empty": -1.75}}}}, "precursor_on_the_clean_surfaces": {"SiO₂": {"cell": "1.45 nm², 101 atoms before the gas, 1×1 k-points and 540 eV", "whole_molecule": {"shortest_distances_Å": {"its C to the face's H": 2.1}, "bader_charge_of_the_bound_molecule_e": 0.06, "binding_energy_eV": {"r²SCAN+rVV10": -1.2, "rev-vdW-DF2": -1.09, "optB88-vdW": -1.44, "HSE06-D3(BJ)": -1.35, "ωB97M-V": -1.3, "spread": "0.35 eV (29%)"}, "vibrations": "calculated", "desorption": {"log10_prefactor_per_second_at_250_C": 18.1, "log10_rate_constant_per_second": {"r²SCAN+rVV10": [5.3, 7.8, 9.4], "rev-vdW-DF2": [6.6, 8.9, 10.3], "optB88-vdW": [2.4, 5.5, 7.5], "HSE06-D3(BJ)": [3.4, 6.3, 8.2], "ωB97M-V": [4.1, 6.8, 8.6], "spread": [4.2, 3.4, 2.8]}}}, "fastest_reaction_by_r²SCAN+rVV10_at_250_C": {"equation": "O–H* + HfCp₂Me₂ → O–Hf(C₅H₅)₂Me* + CH₄", "doubts": ["Some of these results are doubtful; see the notes after them."], "sort": "exchange of its Me with the face's O–H", "lengths_at_its_top_Å": {"O–H, parting": 1.31, "Hf–C, parting": 2.43, "H–C, forming": 1.32, "Hf–O, forming": 3.58}, "reaction_energy_with_the_by_product_in_the_gas_eV": {"r²SCAN+rVV10": -2.51, "rev-vdW-DF2": -2.42, "optB88-vdW": -2.74, "HSE06-D3(BJ)": -2.58, "ωB97M-V": -2.59, "spread": "0.32 eV (13%)"}, "desorption_barrier_of_the_by_product_eV": {"r²SCAN+rVV10": 0.16, "rev-vdW-DF2": 0.15, "optB88-vdW": 0.22, "HSE06-D3(BJ)": 0.18, "ωB97M-V": 0.18, "spread": "0.07 eV (44%)"}, "vibrations": "calculated", "log10_prefactor_per_second_at_250_C": 12.4, "notes_on_the_results": {"doubts": ["Another proposed path, which might be lower, came to nothing in DFT."]}}, "other_reactions": [{"equation": "O–H* + HfCp₂Me₂ → O–Hf(C₅H₅)Me₂* + CpH", "doubts": ["Some of these results are doubtful; see the notes after them."], "r²SCAN+rVV10": {"reaction_energy_with_the_by_product_in_the_gas_eV": -0.49}, "notes_on_the_results": {"doubts": ["Its saddle is very loose, or another motion's."]}}]}}, "comparison": {"about": "These are calculated steps on ideal slabs, and no forecast of whether or where a film grows, even where the methods agree. A rule that we built on such steps called 22 of 50 published cases of selective deposition rightly (44%), where always saying “no selectivity” gets 25. What follows comes from the same states as the rates above. The precursor's uptake is how often an empty site gains it for at least a second. Where the bound molecule stays that long, every collision is assumed to count, less any that a calculated saddle before that state turns back. Otherwise it's the collisions times the chance of its likeliest reaction that leaves its central atom there. It has a range where a product can fall back or carry that atom off, or where the whole molecule, if it ignored its neighbours, would fill most sites but leaves within a second, as the further step that uses that state up takes a second or no time. Where r²SCAN+rVV10 has a by-product leave within that second, its calculated exit is the further step, and gives no range.", "log10_of_the_precursor's_uptake_on_oxidised TiN_over_that_on_SiO₂": {"rev-vdW-DF2": [-3.9, -4.1, -3.9], "optB88-vdW": [-1.7, -2.4, -2.8]}, "at_250_C": "By r²SCAN+rVV10, on oxidised TiN the precursor is taken up by reacting (O–H* + HfCp₂Me₂ → O–Hf(C₅H₅)₂Me* + CH₄), at about 10^1 s⁻¹. On oxidised TiN part of that reaction's way has no calculated top, so the rate may be too high. On SiO₂ the precursor is taken up by reacting (O–H* + HfCp₂Me₂ → O–Hf(C₅H₅)₂Me* + CH₄), at about 10^4 s⁻¹. Its calculated uptake is at least tenfold faster on SiO₂ by all 3 methods. It's over 1 s⁻¹ on both by r²SCAN+rVV10 and optB88-vdW."}, "run_times": {"about": "Measured hours of all the calculations that this pair draws on, most of which other records share. A card is a GPU.", "programs": ["dft", "dft", "PET-MAD-S 1.6.0", "simple-dftd3 1.7"], "r²SCAN+rVV10": {"core_hours": 754.74, "card_hours": 0.28}, "rev-vdW-DF2": {"core_hours": 31.29}, "optB88-vdW": {"core_hours": 42.0}, "HSE06-D3(BJ)": {"core_hours": 0.16, "card_hours": 0.07}, "ωB97M-V": {"core_hours": 0.46, "card_hours": 0.15}, "searches, and other runs": {"core_hours": 232.25, "card_hours": 0.07}}}